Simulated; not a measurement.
{"formula": "Tl3VO4", "space_group": "Imm2", "property": "Seebeck coefficient against doping and temperature", "of": {"carriers": "electrons"}, "method": {"name": "Boltzmann equation at a constant relaxation time, on r²SCAN's bands with spin–orbit coupling", "program": "The DFT code and BoltzTraP2 26.3.1", "known_error": "In our only tests with gaps over 1 eV in r²SCAN, on three oxides and TiCoSb, whose gaps reach 2.2 eV, it fell short of all 14 measured coefficients, typically by a third."}, "notes": ["BoltzTraP2 interpolated the bands from 289 k-points that symmetry leaves distinct, and misses further points near the edges by about 1 meV.", "Each mass is that of one parabolic band with as many electrons and the same conductivity or Seebeck coefficient.", "The values without an axis are for grains of all orientations side by side.", "While one sign of carrier conducts, the coefficient depends on how the relaxation time changes with energy, and not on its length. The second set of values has scattering in proportion to the density of states, which in doped crystals missed measurements by more, nearly always falling short, and sometimes had the wrong sign.", "The highest power factor is sought among the dopings of 10¹⁷ to 10²¹ per cm³ that give the coefficient the carriers' own sign, and leave the Fermi level within 0.5 eV of the gap.", "Doping only moves the Fermi level in the static crystal's bands, which is crude at 10²¹ per cm³. Phonon drag and polarons are left out, and whether the crystal can be so doped or so heated isn't calculated.", "The remaining notes are on the crystal's structure and ground state.", "A real form can lie above another if it is made at high pressure or temperature. DFT can also misrank two forms, as r²SCAN puts rutile above anatase, and hcp Co above bcc.", "In our tests on thirteen oxides of pentavalent V, the gap in r²SCAN was from 13% narrower than the measured one to 30% wider, and more often wider.", "With spin–orbit coupling a gap in r²SCAN is usually too narrow, so it needn't be nearer the real one than the gap without."], "structure": {"cell": {"a": 5.881, "b": 8.235, "c": 6.497}, "sites": [["Tl", "2a", 0, 0, 0], ["Tl", "4d", 0, 0.2351, 0.4724], ["V", "2b", 0, 0.5, 0.9577], ["O", "4c", 0.2545, 0, 0.311], ["O", "4d", 0, 0.3289, 0.1058]], "relaxed_in": "r²SCAN", "starting_structure": "a calculated one from the Materials Project"}, "values": {"net_doping_per_cm3": [1e+18, 1e+19, 1e+20, 1e+21], "seebeck_coefficient_microvolt_per_K": {"300 K": [-672, -475, -285, -116], "600 K": [-754, -556, -358, -164], "900 K": [-784, -586, -388, -189]}, "seebeck_coefficient_with_scattering_by_density_of_states_microvolt_per_K": {"300 K": [-532, -337, -165, -69], "600 K": [-679, -481, -288, -123], "900 K": [-742, -543, -347, -162]}, "seebeck_coefficient_by_axis_microvolt_per_K": {"a": {"300 K": [-678, -480, -290, -119], "600 K": [-759, -561, -363, -169], "900 K": [-789, -591, -392, -193]}, "b": {"300 K": [-668, -471, -282, -113], "600 K": [-748, -550, -352, -156], "900 K": [-776, -578, -379, -179]}, "c": {"300 K": [-643, -445, -256, -97], "600 K": [-741, -543, -346, -160], "900 K": [-787, -588, -391, -198]}}, "conductivity_over_relaxation_time_1e18_per_ohm_m_s": {"300 K": [0.024, 0.23, 2.3, 20], "600 K": [0.017, 0.17, 1.7, 15], "900 K": [0.014, 0.14, 1.4, 12]}, "conductivity_over_relaxation_time_by_axis_1e18_per_ohm_m_s": {"a": {"300 K": [0.04, 0.4, 3.9, 34], "600 K": [0.031, 0.31, 3.0, 27], "900 K": [0.025, 0.25, 2.4, 22]}, "b": {"300 K": [0.027, 0.26, 2.6, 22], "600 K": [0.019, 0.19, 1.9, 16], "900 K": [0.014, 0.14, 1.4, 13]}, "c": {"300 K": [0.0043, 0.042, 0.4, 2.7], "600 K": [0.0026, 0.026, 0.26, 2.1], "900 K": [0.002, 0.02, 0.2, 1.8]}}, "fermi_level_above_the_conduction_band_bottom_eV": {"300 K": [-0.12, -0.06, 0.0, 0.09], "600 K": [-0.32, -0.2, -0.08, 0.06], "900 K": [-0.54, -0.37, -0.18, 0.01]}, "conductivity_mass_in_electron_masses": {"300 K": [1.2, 1.2, 1.2, 1.4], "600 K": [1.6, 1.6, 1.6, 1.8], "900 K": [2.1, 2.1, 2.1, 2.3]}, "seebeck_mass_in_electron_masses": {"300 K": [4.0, 4.0, 4.2, 4.3], "600 K": [3.8, 3.8, 3.8, 3.5], "900 K": [3.2, 3.2, 3.1, 2.9]}, "highest_power_factor_over_relaxation_time_1e10_W_per_m_K2_s": {"300 K": 29, "600 K": 42, "900 K": 44}, "doping_at_that_power_factor_per_cm3": {"300 K": 6e+20, "600 K": 8e+20, "900 K": 1e+21}, "seebeck_coefficient_at_that_power_factor_microvolt_per_K": {"300 K": -156, "600 K": -183, "900 K": -192}, "gap_of_these_bands_eV": 2.67}, "ground_state": {"method": "r²SCAN", "program": "dft", "energy_above_hull_meV_per_atom": 7, "magnetic_order": "none"}, "notes_on_the_results": {"notes": ["The bands have a gap of 2.67 eV, against a gap of 2.81 eV without spin–orbit coupling.", "Within 0.3 eV of their bottom, the conduction bands have minima at the zone-boundary point k = (0.5, 0.5, 0.5) (2 valleys, in one spin–orbit branch), at a point near k = (0.29, 0, 0.74) (4 valleys, in one spin–orbit branch, 0.03 eV higher), at a point near k = (0.27, 0, 0.01) (2 valleys, in one spin–orbit branch, 0.03 eV higher), at the zone-boundary point k = (0.5, 0.5, 0.5) (2 valleys, in one spin–orbit branch, 0.05 eV higher) and further off at other points. Here k is in the reciprocal axes of the conventional cell. Valleys with a barrier of under 15 meV between them count as one. Where the coupling parts the spins, a valley that is named for a point may lie beside it.", "The remaining notes are on the crystal's structure and ground state.", "The crystal lies 7 meV per atom above another structure of this formula, one from our own calculations in space group P6_3."]}, "run_times": {"this_property": ["r²SCAN+SOC single point with band energies, 3 runs (8 atoms, 4×4×4 k-mesh): from 12 s (bands at 43 k-points) to 38 s (bands at 228 k-points) on 16 vCPUs (AMD EPYC), summing to 64 s.", "BoltzTraP2, band interpolation and Boltzmann transport (8 atoms, 16 bands, 289 irreducible k-points): 9 s on 4 vCPUs (AMD EPYC).", "BoltzTraP2, band interpolation and search for valleys (8 atoms, 16 bands, 289 irreducible k-points): 4 s on 4 vCPUs (AMD EPYC).", "Together these used 18 vCPU-minutes."]}}